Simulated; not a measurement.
{"formula": "K2Ag2ZrSe4", "space_group": "C222", "property": "Bader charges", "method": {"name": "r²SCAN+rVV10, with Bader's analysis of the density", "program": "our DFT code", "known_error": "In our tests on over 100 crystals, our DFT code's and VASP's mean charges of an element differed by 0.01 e in the median, and by about 0.3 e at most, in perchlorates, where our DFT code's match a calculation with all the electrons."}, "notes": ["A Bader charge is not an oxidation state: in a salt it's usually smaller, and in an alloy it also counts how the atoms share the space.", "Our own script averages the atoms' charges, and gives any maximum of the density on a bond between two like atoms of a non-metal or metalloid to those atoms.", "The remaining notes are on the crystal's structure and ground state.", "r²SCAN+rVV10 puts Cu's and Ag's filled d levels too high, so such a compound's gap is typically 0.6 to 1.1 eV too narrow, and can close."], "structure": {"cell": {"a": 6.131, "b": 13.587, "c": 6.113}, "sites": [["K", "4k", 0.25, 0.25, 0.2605], ["Ag", "2a", 0, 0, 0], ["Ag", "2c", 0.5, 0, 0.5], ["Zr", "2b", 0, 0.5, 0], ["Se", "8l", 0.235, 0.3864, 0.7652]], "relaxed_in": "r²SCAN+rVV10", "starting_structure": "a calculated one from the Open Quantum Materials Database"}, "values": {"mean_charges_e": {"K": 0.84, "Ag": 0.16, "Zr": 1.84, "Se": -0.96}, "mean_basin_volumes_Å3": {"K": 23.0, "Ag": 23.2, "Zr": 14.8, "Se": 36.8}}, "ground_state": {"method": "r²SCAN+rVV10", "program": "our DFT code", "energy_above_hull_meV_per_atom": 27, "magnetic_order": "none"}, "run_times": {"this_property": ["Our DFT code, r²SCAN+rVV10 single point with Bader charges (9 atoms, 144 k-points): 27 s on 4 vCPUs (AMD EPYC)."]}}